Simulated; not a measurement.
{"formula": "PdAuF6", "space_group": "P2_1/c", "property": "magnetic ordering temperature, exchange couplings and magnons", "method": {"name": "r²SCAN fit to collinear orders' energies, with a classical Monte Carlo", "program": "The DFT code and UppASD 6.0.2", "known_error": "On insulators in our tests, it came within a quarter of the measured ordering temperature for 8 of 17, and was mostly too high."}, "notes": ["These values belong to the calculated collinear order, which may well not be the real one, and another order would have others.", "The couplings are from the energies of collinear orders, with the relaxed crystal held. 18 runs were made, in cells of up to 32 atoms. The k-meshes have 45 to 90 points.", "The magnons are from linear spin-wave theory without anisotropy.", "The Curie–Weiss temperature is much rougher than an ordering temperature, and can have the wrong sign where couplings compete.", "A coupling's neighbours are the number of such pairs that an atom of its first site has, on average.", "With the same couplings, quantum spins S would have mean-field and Curie–Weiss temperatures (S + 1)/S times as large as these classical ones.", "The values leave out spin–orbit coupling.", "The remaining notes are on the crystal's structure and ground state.", "With spin–orbit coupling a gap in r²SCAN is usually too narrow, so it needn't be nearer the real one than the gap without.", "r²SCAN can choose the wrong magnetic order, or give one to a crystal that really has none."], "caution": "The crystal's structure or ground state is in some doubt; see the notes after the results.", "structure": {"cell": {"a": 5.004, "b": 5.405, "c": 10.248, "beta": 125.36}, "sites": [["Pd", "2a", 0, 0, 0], ["Au", "2d", 0.5, 0, 0.5], ["F", "4e", 0.0678, 0.0529, 0.2017], ["F", "4e", 0.2451, 0.692, 0.0773], ["F", "4e", 0.4054, 0.176, 0.078]], "relaxed_in": "r²SCAN", "starting_structure": "a calculated one from the Alexandria database"}, "values": {"neel_temperature_K": 14, "mean_field_temperature_K": 27, "curie_weiss_temperature_K": 17, "model_keeps_the_order": true, "magnon_bandwidth_meV": 32, "fastest_magnon_speed_km_per_s": 5.0, "slowest_magnon_speed_km_per_s": 1.2, "mean_spins_with_what_they_induce_μB": {"Au": 1.0}, "chief_couplings": [{"pair": "Au–Au", "distance_Å": 5.0, "neighbours": 2, "spins": "parallel", "J_meV": -0.76}, {"pair": "Au–Au", "distance_Å": 5.38, "neighbours": 4, "spins": "opposed", "J_meV": -0.17}, {"pair": "Au–Au", "distance_Å": 5.4, "neighbours": 2, "spins": "parallel", "J_meV": 0.83}, {"pair": "Au–Au", "distance_Å": 5.79, "neighbours": 4, "spins": "opposed", "J_meV": -0.14}, {"pair": "Au–Au", "distance_Å": 7.37, "neighbours": 2, "spins": "parallel", "J_meV": 2.81}, {"pair": "Au–Au", "distance_Å": 8.41, "neighbours": 2, "spins": "parallel", "J_meV": -0.05}]}, "ground_state": {"method": "r²SCAN", "program": "dft", "energy_above_hull_meV_per_atom": 60, "magnetic_order": "antiferromagnetic"}, "notes_on_the_results": {"notes": ["They are fitted to E = −Σ J e·e over pairs of unit vectors, so a positive J favours parallel spins. There are 7 couplings, out to 9.3 Å, which take in those of longer bonds. Of the couplings, 1 is too small to tell from none, and taken as none. The fit has no separate term for 2 bonds within that reach, the shortest at 7.37 Å, so their couplings are either missing or taken in by others. The fit misses the energies by 0.01 meV per spin, where those energies span 7.9 meV per spin.", "All of one atom's couplings add up to: Au +6.87 meV. In such a sum each counts as positive where it favours this order. In the model, parallel spins lie 1.2 meV per spin above this order, with the structure held.", "In the model this order is stable against every small turn, so no spiral, canting or other order lies lower.", "The remaining notes are on the crystal's structure and ground state.", "Another structure of this formula, one built by analogy with a form of AgPdF₆, in space group P-1, lies 6 meV per atom below the crystal.", "Without a U, the gap in r²SCAN of a compound with moments on an open d shell can be several times too narrow."]}, "run_times": {"this_property": ["r²SCAN single point, 18 runs (spin-polarised): from 10 s (32 atoms, 45 k-points) to 36 s (32 atoms, 50 k-points) on 16 vCPUs (AMD EPYC), summing to 6.1 min.", "UppASD, classical Heisenberg Monte Carlo temperature scan with the model's ground state and spin waves (2 spins and 16 couplings per cell, supercells of some thousands of spins): 26 s on 16 vCPUs (AMD EPYC).", "Together these used 1.7 vCPU-hours."]}}